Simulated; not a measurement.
{"formula": "Mg3ZnO4", "space_group": "Pm-3m", "property": "point defect", "of": {"defect": "F on O's site", "site": ["O", "3d", 0.5, 0, 0]}, "method": {"name": "HSE06 supercell at one k-point, with the atoms held where r²SCAN left them after a search in PBEsol, and corrected for its size", "program": "VASP 6.6.1, with our DFT code for the band gap and the permittivities, and pydefect 0.10.1 for the correction", "known_error": "Twenty donors' levels were 0.13 eV from measured ones on average, but the eight deeper than 0.1 eV were 0.3 off and the worst 1.2."}, "notes": ["Only the nearest neighbours are listed, so longer bonds may be left out.", "The remaining notes are on the crystal's structure and ground state.", "The gap in r²SCAN is typically 20 to 30% too narrow, by our tests."], "caution": "Some of these results are doubtful; see the notes after them.", "structure": {"cell": {"a": 4.223}, "sites": [["Mg", "3c", 0, 0.5, 0.5], ["Zn", "1a", 0, 0, 0], ["O", "1b", 0.5, 0.5, 0.5], ["O", "3d", 0.5, 0, 0]], "relaxed_in": "r²SCAN", "starting_structure": "a calculated one from the Materials Project"}, "values": {"host_band_gap_eV": 4.2, "stable_charges": [1, 0], "transition_levels": [{"charges": "+1/0", "above_valence_band_eV": 4.17, "below_conduction_band_eV": 0.03, "kind": "shallow donor"}]}, "ground_state": {"method": "r²SCAN", "program": "our DFT code", "energy_above_hull_meV_per_atom": 22, "magnetic_order": "none"}, "notes_on_the_results": {"notes": ["Charges from +1 to −1 were calculated, in a supercell of 96 atoms whose images lie 10.3 Å apart. There, at one mean-value k-point, away from Γ, VASP relaxed eleven defect structures with PBEsol, and then, with r²SCAN, the best at each charge that the defect held. A relaxation stops, often at its first step in the second functional, once it is predicted to gain under 4 meV more in the first or 8 meV in the second, and that gain is counted. One that runs out of steps may have up to 50 meV left. The size correction (after Kumagai and Oba) uses a static permittivity of 12.3. Of two sites it is on the one that is lowest at a charge of +1, by 0.15 eV in PBEsol. Its other charges were started only there, and on another site its levels may differ.", "VASP then ran HSE06 on two of the defect's structures and on the perfect cell, with the atoms held. Those are the states that were stable in r²SCAN or might become so, and the hybrid hasn't tested any other charge. The valence-band top is the perfect cell's highest level, moved by r²SCAN's step from its k-point to the true top, and the gap of 4.2 eV is HSE06's by our DFT code.", "As the Fermi level rises through the gap, the defect's charge goes from +1 to 0. (+1/0) is shallow: no deeper state of its electron was found, and a hydrogen-like model with a calculated band mass of 0.3 free-electron masses binds it by roughly 0.027 eV. No negative state was found to be stable in the gap.", "Counting from the valence-band top, the study from r²SCAN's energies, in the same gap, has (+1/0) shallow, about 0.027 eV from the conduction-band bottom by a hydrogen-like model.", "At a charge of +1, it has 4 Mg at 2.20 Å and 2 Zn at 2.26 Å, where O had 4 Mg at 2.11 Å and 2 Zn at 2.11 Å.", "In HSE06 some of the charge is in a band at a charge of 0, so that state is left out.", "At a charge of −1 the extra electrons spread widely from each of the search's usual starting structures that settled in PBEsol, whose conduction band lies too low. So three distorted starting structures were relaxed again at a k-point where that band lies 1.09 eV higher. The lowest structure that kept those electrons localised was relaxed in r²SCAN at the usual k-point, but gave no such state there. A DX centre isn't ruled out.", "These further numbers aren't settled. A state at a charge of 0 isn't counted, since some of the charge is in a band. If it is counted, then by HSE06's own states, at +1 and 0, (+1/0) lies 0.52 eV inside the conduction band. The energy of so spread an electron depends on the cell. At its one k-point, the perfect crystal's lowest empty level lies 0.93 eV above the conduction-band bottom, and the electron gains up to 0.14 eV by exchange with itself.", "A shallow level's depth isn't the hybrid's own, since the model takes its mass and permittivity from the study in r²SCAN. HSE06 often makes so wide a gap too narrow, by a few tenths of an eV or, in the widest, by over 2 eV, so levels may lie further from one edge or both than is given, and one just inside the true gap may be missed."]}, "run_times": {"this_property": ["Our DFT code, r²SCAN single point (8 atoms, 128 k-points): 4 s on 4 vCPUs (AMD EPYC).", "Our DFT code, HSE06 single point with band energies (8 atoms, 5×5×5 k-mesh, bands at 1 k-point): 11 s on 16 vCPUs (AMD EPYC).", "Our DFT code, r²SCAN single point with band energies (8 atoms, 256 k-points, bands at 4 k-points): 3 s on 4 vCPUs (Intel Xeon 6975P-C).", "Our DFT code, r²SCAN DFPT Γ-point phonons, permittivity and Born charges with their ground state (8 atoms, 128 k-points, further k-points of its own for the field's response): 25 s on 4 vCPUs (Intel Xeon 6975P-C).", "pydefect, finite-size charge corrections, 12 runs: 2 to 4 s each on 4 vCPUs, summing to 33 s.", "Its runs, timed or not, include those on the perfect crystal, and the semilocal search for the defect's structures."]}}